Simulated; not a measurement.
{"property": "migration barrier, by several methods", "host": "AlN", "host_structure": "wurtzite", "defect": "interstitial Br", "charge": 1, "unpaired_electrons": 0, "definition": "The highest point of the lowest path that was found on which the guest can travel without end in at least one direction, counted from the defect's lowest form (a form is a relaxed local minimum), at a fixed charge and spin. As for diffusion in equilibrium, the path needn't pass through that form, though a guest that starts there has to get out of it first. The guest may take a host atom's site while that atom stays beside it (within 3.3 Å for the lowest form, unless the path has a lower one, and about 4.7 Å on the way, or 0.3 Å more in the larger cell). It leaves out the energy to form the defect, and any trapping at others. That path is r²SCAN's, for travel in all three dimensions. A rough first look in r²SCAN tried the charges +1 and −1. This one was taken as the lowest of those over part of the gap. It needn't be the stable one at a given Fermi level.", "in_every_method": "The structures are r²SCAN's, in fixed supercells on the host's r²SCAN lattice, and the other methods' values are at those. A method shares the doubts of those that it builds on. There is no zero-point, thermal or spin–orbit term, and the two functionals have no added dispersion term. The values are for supercells with no spin polarisation, and a state with opposite moments on two parts of the defect can be lower. A charged cell has a uniform background, and no correction, which would nearly cancel in a barrier.", "check_against_measurements": "Only the two functionals were set against measurements of anything like this defect. The search can miss a lower form or path, which no later method would mend, and a measured barrier can include trapping or be along a harder direction.", "methods": [{"method": "r²SCAN", "program": "dft", "how": "Plane-wave PAW DFT, on the host's r²SCAN lattice, with the supercell fixed and all atoms free. Forms were relaxed from many starts and joined by climbing-image elastic bands, in r²SCAN at 420 eV, in 96 sites with one mean-value k-point. The search then went on from its low forms and hops in 300 sites with the Γ point. In all it took 133 relaxations and 114 bands in r²SCAN. r²SCAN's barrier is from single points on the deciding structures, at 520 eV with one mean-value k-point. Those runs were made earlier, and aren't among the times below.", "known_error": "It missed 10 loosely measured barriers of interstitials, most in nitrides, by 0.43 eV on average (at worst 1.15 too low).", "doubts": ["Some of these results are doubtful; see the notes after them."], "barrier_eV": 1.67, "notes_on_the_results": {"doubts": ["In r²SCAN another form that isn't compact lies up to 0.2 eV below the one that the barrier counts from. It isn't the zero here, so the barrier may be too low by that much, or the defect may break up before it travels."]}}, {"method": "HSE06", "program": "dft", "how": "r²SCAN's value, plus the change from r²SCAN to HSE06 in self-consistent single points, in 96 sites at 520 eV with one mean-value k-point.", "known_error": "With its own structures it did about as well as r²SCAN on those.", "barrier_eV": 1.74}, {"method": "RPA+ on r²SCAN's orbitals", "program": "dft", "how": "r²SCAN's value, plus the change from r²SCAN to exact exchange with random-phase correlation and a local short-range correction, evaluated once on r²SCAN's orbitals. That is for the whole cell of 96 sites at 500 eV, without the cores' correlation, at the one k-point (½, ½, 0).", "known_error": "It wasn't checked on this sort of defect, and was no nearer than r²SCAN to other guests' measured barriers. Another k-point moved its change by up to 0.24 eV in a test with a small gap, and by 0.03 or less in four others.", "barrier_eV": 1.65, "each_run_with_its_scf": ["8.9 minutes on 32 vCPUs, with 18 GiB", "9.8 minutes on 32 vCPUs, with 18 GiB"]}, {"method": "RPA+ on HSE06's orbitals", "program": "dft", "how": "HSE06's value, plus the change from HSE06 to exact exchange with random-phase correlation and a local short-range correction, evaluated once on HSE06's orbitals. That is for the whole cell of 96 sites at 500 eV, without the cores' correlation, at the one k-point (½, ½, 0).", "known_error": "It wasn't checked on this sort of defect, and was no nearer than r²SCAN to other guests' measured barriers. Other k-points moved its change by up to 0.05 eV in five hops in Si and Ge.", "barrier_eV": 1.65, "each_run_with_its_scf": ["11.2 minutes on 32 vCPUs, with 25 GiB", "9.8 minutes on 32 vCPUs, with 24 GiB"]}, {"method": "CCSD(T) embedded in RPA+", "program": "dft", "how": "The value in RPA+ on HSE06's orbitals, plus the change when coupled cluster with singles, doubles and perturbative triples replaces it for 62 electrons on and around 1 Br, 7 N and 9 Al, in the same cell and at the same k-point. It keeps about 8 to 11 virtual natural orbitals for each occupied one, with an MP2 correction for more. The rest of the crystal stays in RPA+.", "known_error": "It wasn't checked on this sort of defect, and was no nearer than r²SCAN to other guests' measured barriers. A larger region or more virtual orbitals moved it by up to 0.03 eV in five simple closed-shell hops.", "barrier_eV": 1.66, "each_run_with_its_scf_and_rpa": ["34.3 minutes on 32 vCPUs, with 39 GiB", "33.6 minutes on 32 vCPUs, with 39 GiB"]}], "warnings_in_those_runs": {"correlation_precision": "With these settings, the correlated method runs partly below double precision."}, "structures": {"about": "r²SCAN's places in the smaller cell, in Å, of the atoms near the change, at the minimum and then at the saddle, where like atoms are paired by nearness. The saddle needn't lie beside the minimum, so the arrows needn't show a single hop, and an atom's periodic image may be nearer to the guest than the place that is shown. A star marks CCSD(T)'s region.", "unit_cell_ang": [[3.107, 0.0, 0.0], [-1.553, 2.69, 0.0], [0.0, 0.0, 4.978]], "supercell_ang": [[0.0, 0.0, 9.957], [0.0, 10.762, 0.0], [-9.32, 5.381, 0.0]], "atoms": ["Br* 0.00 0.00 0.00 → 0.81 0.44 -1.37", "N* 0.15 -2.69 2.69 → -0.01 -1.87 2.75", "N* -0.52 -1.32 2.55 → -0.15 -0.11 0.50", "Al* 0.00 -0.02 -2.45 → -1.07 -0.64 -1.94", "Al* 1.77 -2.94 3.34 → 1.57 -2.74 3.28", "Al* -0.06 0.18 3.36 → -0.03 -0.04 3.26", "N* 0.00 -1.87 -2.42 → -0.13 -2.10 -2.39", "N* -1.61 0.91 -2.39 → -1.86 0.90 -2.38", "Al* -0.03 -2.21 0.94 → -0.03 -1.90 0.87", "Al* -1.88 1.07 0.94 → -1.64 0.89 0.87", "N* 1.60 0.91 -2.39 → 2.07 1.17 -2.57", "Al* -1.63 -2.77 3.24 → -1.58 -2.75 3.28", "Al* 1.86 1.07 0.94 → 1.56 0.88 0.87", "N* 0.00 0.01 -4.65 → -0.01 -0.03 -4.73", "N* -3.11 -1.81 -2.31 → -2.96 -1.73 -2.25", "Al* -1.56 -2.73 -1.74 → -1.60 -3.00 -1.67", "Al* -3.12 -0.02 -1.73 → -3.38 0.08 -1.67", "N 1.65 -4.68 2.67 → 1.54 -4.52 2.67", "Al 1.56 2.67 -1.72 → 1.67 2.81 -1.71", "Al 3.11 -0.01 -1.72 → 3.29 0.01 -1.71", "N -1.64 1.01 2.76 → -1.60 0.88 2.75", "Al 1.65 0.94 -4.27 → 1.62 0.91 -4.36", "N -1.66 -4.61 2.66 → -1.56 -4.53 2.68", "Al -1.66 0.94 -4.27 → -1.62 0.90 -4.27", "Al 0.00 -1.93 -4.32 → -0.01 -1.89 -4.27", "Al -0.02 -5.36 3.25 → 0.00 -5.42 3.27", "N -3.21 -1.86 2.67 → -3.11 -1.82 2.67", "N 3.13 -0.02 0.20 → 3.15 0.00 0.21", "N 1.57 2.71 0.19 → 1.59 2.69 0.21", "N 1.56 -2.75 0.15 → 1.53 -2.71 0.18", "N 1.62 -2.75 5.19 → 1.57 -2.73 5.17", "Al -3.12 -0.08 3.27 → -3.15 -0.03 3.28", "N 1.56 0.92 2.76 → 1.55 0.87 2.74", "N -1.60 -2.78 0.15 → -1.58 -2.78 0.20", "N -1.59 -2.73 5.13 → -1.59 -2.75 5.15", "Al 1.57 -4.55 0.79 → 1.53 -4.51 0.78", "N -3.15 -0.02 0.19 → -3.17 -0.01 0.20", "N 3.12 -1.85 2.67 → 3.10 -1.83 2.66", "N -1.59 2.71 0.18 → -1.56 2.64 0.18", "Al -3.11 -1.83 0.79 → -3.11 -1.82 0.79", "Al -1.59 -4.56 0.78 → -1.56 -4.57 0.81", "Al 1.55 -2.72 -1.74 → 1.52 -2.71 -1.72", "Al -1.57 2.68 -1.73 → -1.56 2.63 -1.72", "Al -3.12 -1.83 -4.21 → -3.10 -1.82 -4.22", "N 0.00 3.56 -2.29 → 0.03 3.50 -2.31", "N 3.10 -1.81 -2.29 → 3.07 -1.76 -2.31"]}, "run_times": ["r²SCAN single point, in the DFT code, 2 runs (97 atoms): 7 to 8 s each on 16 vCPUs (AMD EPYC).", "HSE06 single point, in the DFT code, 2 runs (97 atoms): 27 to 28 s each on 16 vCPUs (AMD EPYC).", "RPA+ single point on r²SCAN's orbitals, in the DFT code, 2 runs (97 atoms): 535 to 589 s each on 32 vCPUs (AMD EPYC).", "RPA+ single point on HSE06's orbitals, in the DFT code, 2 runs (97 atoms): 590 to 673 s each on 32 vCPUs (AMD EPYC).", "CCSD(T) within RPA+ single point on HSE06's orbitals, in the DFT code, 2 runs (97 atoms): 2,018 to 2,057 s each on 32 vCPUs (AMD EPYC)."]}